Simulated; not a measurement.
{"title": "Diffusion of Bi through TaC, by Ta vacancies", "series": ["Bi in conducting carbides, on a metal's site", "Guests in TaC, on the Ta site"], "method": "Plane-wave PAW DFT in our DFT code, in a neutral periodic cell of the ideal crystal, of fixed size, at 0 K, with no zero-point energy or spin–orbit coupling. The learned potential PET-OMat-S 1.0 proposed starting structures, and gives none of the values. r²SCAN relaxed them with quicker settings: a 2×2×2 k-mesh, a smearing of 0.2 eV, coarser grids, larger cores for a host's late metals, and plane waves that fade out around 390 eV. r²SCAN's energies are single points at those structures, on a 5×5×5 mesh (interpolated from a coarser one) with that cutoff at 390 eV and a search for lower electronic and magnetic states, and are extrapolated from a smearing of 0.1 eV to none. PBEsol, RPBE and optB86b-vdW gave single points on the coarse mesh, with spin only where r²SCAN has moments and with those structures stretched to each one's own lattice, and take r²SCAN's correction for the mesh. Tantalum has 13 valence electrons.", "search": "The potential found 15 forms and tried 105 paths between them. r²SCAN then made 15 relaxations, screened the saddles that could matter by single points, and made 6 climbing-image elastic bands, from bent starts. No saddle's vibrations were calculated. The search allows one vacancy, within 5.7 Å of the guest, and at most one host atom on a wrong site, so it leaves out clusters of vacancies. This is diffusion through the perfect lattice, while in a real film grain boundaries are often much faster.", "definitions": "The migration barrier is the highest saddle of the lowest path found on which the guest can travel without end, over the defect's lowest form. The pair has to travel as a whole, so the vacancy must also get round the guest, or leave it and come back. A binding energy is positive where the two attract. The activation energies are the highest saddle over the lone guest on its site, with and without the cost of making the vacancy, and hold at low temperature while few guests are paired. But where a vacancy costs less than the binding energy, most guests on these sites are paired in equilibrium, so the one with equilibrium vacancies counts from the pair, and equals the migration barrier. Clusters aren't allowed for. A guest that prefers another sort of site has to pay that difference too. A removed host atom goes to a reservoir at either of two limits. Each is where the host meets that pure element (body-centred cubic Ta; diamond) or, if that comes first, where the other element's vacancies cost nothing. Each method has its own limits, which are named as in r²SCAN. These are outer bounds, which ignore antisites, the host's other compounds and any that the guest would form. A relaxation volume is by how much the defect would swell a free crystal, and directions are on the conventional cell's three axes.", "known_errors": "Against measurements, the main method's activation energies with equilibrium vacancies, taken at a pure element's chemical potential or midway between the two and not at these records' narrower limits, were 51% off on average (2.25 eV, and at worst 101% too high, for Mo in MoSi₂) for 10 cases in TiC, ZrC, NbC, NiAl, MoSi₂, TiSi₂, CoSi₂ and TiN, and 9 were too high. That misses our mark for the values. The other functionals erred alike. The cell's size and the search's limits explain a part. The rest, which wasn't tested, is probably that real samples are off stoichiometry, and diffuse by clusters of defects or along boundaries. So diffusion in a real film may be many decades faster. The barrier wasn't checked apart from the other terms. In tests, a final mesh 1.6 times as dense moved 9 barriers by 0.01 eV on average (0.4% of their size, and 0.03 eV at most), and 21 vacancies' formation energies by 0.03 eV on average (1.4% of their size, and 0.13 eV at most). Cells of twice the size moved 14 barriers by 0.09 eV on average (3.0% of their size, and 0.39 eV at most), and 12 vacancies' formation energies by 0.07 eV on average (2.3% of their size, and 0.29 eV at most). VASP in our DFT code's place moved 7 barriers by 0.01 eV on average (0.3% of their size, and 0.02 eV at most), and 4 vacancies' formation energies by 0.01 eV on average (0.3% of their size, and 0.02 eV at most). The search can miss a lower path or form. Of 53 routes that a test searched again, twice as hard and with other potentials, 4 ended with a saddle or a resting form over 0.1 eV lower, and 2 with one that much higher, by up to 23% of the barrier. Binding energies are less sure in proportion. The denser mesh moved 7 of them by 0.03 eV on average (9% of their size, and 0.06 eV at most), and the larger cells moved 10 by 0.04 eV (10%, and 0.14 eV at most).", "doubts": ["Some of these results are doubtful; see the notes after them."], "host": {"name": "TaC", "structure": "rock salt", "space_group": "Fm-3m (225)", "r²SCAN lattice constants, Å": [4.462, 4.462, 4.462], "r²SCAN bulk modulus, GPa": 336, "supercell": "128 sites, at least 12.62 Å from their images", "formation energy, eV per atom": {"r²SCAN": -0.74, "PBEsol": -0.68, "RPBE": -0.65, "optB86b-vdW": -0.7}, "r²SCAN mean Bader charges, e": {"Ta": 2.01, "C": -2.01}, "r²SCAN chemical potentials, in eV from the pure elements'": {"Ta-rich (where C vacancies cost nothing)": {"Ta": -0.85, "C": -0.63}, "C-rich": {"Ta": -1.48, "C": 0.0}}}, "values": {"migration barrier, eV": {"r²SCAN": 4.92, "PBEsol": 5.21, "RPBE": 4.77, "optB86b-vdW": 5.01}, "vacancy's formation energy, eV": {"against pure Ta": {"r²SCAN": 3.47, "PBEsol": 4.17, "RPBE": 3.37, "optB86b-vdW": 3.87}, "Ta-rich (where C vacancies cost nothing)": {"r²SCAN": 2.62, "PBEsol": 3.23, "RPBE": 2.48, "optB86b-vdW": 3.07}, "C-rich": {"r²SCAN": 1.99, "PBEsol": 2.81, "RPBE": 2.07, "optB86b-vdW": 2.47}}, "activation energy with equilibrium vacancies, eV": {"Ta-rich (where C vacancies cost nothing)": {"r²SCAN": 7.42, "PBEsol": 8.3, "RPBE": 7.12, "optB86b-vdW": 7.96}, "C-rich": {"r²SCAN": 6.79, "PBEsol": 7.87, "RPBE": 6.7, "optB86b-vdW": 7.36}}, "binding energy of the lowest pair, eV": {"r²SCAN": 0.12, "PBEsol": 0.14, "RPBE": 0.13, "optB86b-vdW": 0.12}, "activation energy at a fixed concentration of vacancies, eV": {"r²SCAN": 4.8, "PBEsol": 5.07, "RPBE": 4.64, "optB86b-vdW": 4.89}, "r²SCAN binding energy of a pair 5.46 Å apart, eV": 0.02, "the path's highest hop that moves the guest": {"in which": "the guest moves 2.71 Å", "its top over the lowest pair, eV": {"r²SCAN": 2.56, "PBEsol": 2.66, "RPBE": 2.59, "optB86b-vdW": 2.63}}, "directions": "That barrier is for travel in all three dimensions.", "agreement": "r²SCAN, PBEsol, RPBE and optB86b-vdW put the migration barrier from 4.77 to 5.21 eV, a spread of 9% of r²SCAN's value."}, "rates": {"about": "Each is log₁₀ of a rate in s⁻¹, as ν exp(−E/kT) with that functional's energy. ν is 3.8 THz, the frequency in a sine-shaped well of the limiting hop's r²SCAN height, length and mass. That leaves out the entropy and the number of equivalent hops, which can add two or more decades, and an error of 0.1 eV is 0.75 decades at 400 °C.", "one pair's passages over the highest saddle": {"100 °C": {"r²SCAN": -53.9, "PBEsol": -57.8, "RPBE": -51.8, "optB86b-vdW": -55.1}, "400 °C": {"r²SCAN": -24.3, "PBEsol": -26.4, "RPBE": -23.1, "optB86b-vdW": -25.0}, "800 °C": {"r²SCAN": -10.5, "PBEsol": -11.9, "RPBE": -9.8, "optB86b-vdW": -11.0}}}, "the lowest form, in r²SCAN": {"form": "The guest is on a site of Ta, 0.22 Å from its centre. Empty site: Ta (2.9 Å from the guest).", "guest's nearest atoms' distances, Å": {"C": [2.25, 2.25, 2.34, 2.35, 2.45, 2.45]}, "guest's Bader charge, e": 1.47, "guest's Bader volume, Å³": 14.5, "guest's moment, μB": 0.0, "relaxation volume, Å³": 7.9, "atoms around the guest (x y z from it, Å)": "C 0.02 2.23 -0.29; C 0.02 -0.29 2.23; C -2.33 -0.16 -0.16; C 2.34 -0.16 -0.16; C 0.01 -0.16 -2.44; C 0.01 -2.44 -0.16; Ta -2.26 -0.12 2.14; Ta -2.26 2.14 -0.12; Ta 2.27 -0.12 2.12; Ta 2.28 2.12 -0.12; Ta 0.02 2.13 -2.45; Ta 0.02 -2.45 2.13; Ta -2.23 -2.42 -0.14; Ta -2.23 -0.14 -2.42; Ta 2.26 -2.41 -0.16; Ta 2.26 -0.17 -2.41; Ta 0.01 -2.43 -2.43"}, "the highest saddle, in r²SCAN": {"on a hop in which": "an atom of Ta moves 2.97 Å", "that atom's nearest atoms' distances, Å": {"C": [1.97, 1.98, 2.14, 2.24]}, "guest's nearest atoms' distances, Å": {"C": [2.24, 2.31, 2.35, 2.37, 2.45, 2.46]}, "guest's Bader charge, e": 1.45, "guest's Bader volume, Å³": 14.6, "guest's moment, μB": 0.0, "relaxation volume, Å³": 16.0, "atoms around the guest (x y z from it, Å)": "C 2.22 0.03 -0.31; C -0.05 0.12 2.31; C -0.15 -2.33 -0.18; C -0.17 2.35 -0.23; C -2.44 0.01 -0.18; C -0.16 0.00 -2.45; Ta 2.12 -2.29 -0.16; Ta -0.09 -2.33 2.10; Ta -0.30 2.46 1.93; Ta 2.16 2.28 -0.27; Ta -2.40 0.00 2.11; Ta 2.12 0.01 -2.48; Ta -2.41 -2.24 -0.18; Ta -0.14 2.25 -2.43; Ta -0.14 -2.25 -2.44; Ta -2.46 2.25 -0.23; Ta -2.42 0.01 -2.43"}, "path": {"about": "Energies here are r²SCAN's with the quicker settings, over form A, which is the lowest with the final ones. These hops can be repeated without end, and each round advances the guest by 1.58 Å along [1 1 0] on average.", "forms": {"A": {"energy, eV": 0.0, "form": "The guest is on a site of Ta, 0.22 Å from its centre. Empty site: Ta (2.9 Å from the guest)."}, "B": {"energy, eV": 0.07, "form": "The guest is on a site of Ta, 0.01 Å from its centre. Empty site: Ta (5.5 Å from the guest)."}}, "hops": [{"from": "A", "to": "B", "in which": "an atom of Ta moves 2.97 Å", "top, eV": 4.77}, {"from": "B", "to": "A", "in which": "an atom of Ta moves 2.97 Å", "top, eV": 4.77}, {"from": "A", "to": "A", "in which": "the guest moves 2.71 Å", "top, eV": 2.55}]}, "notes_on_the_results": {"doubts": ["With the final settings another saddle has forces of up to 0.25 eV/Å, so its energy may be a little high."]}, "run_times": ["r²SCAN relaxation of the perfect supercell, in our DFT code (128 atoms): 65 s on 16 vCPUs (AMD EPYC).", "r²SCAN single points at the full cutoff, on the fine mesh with a search for lower electronic states, and on the coarse mesh, in our DFT code, 2 runs (127 to 128 atoms): 639 to 924 s each on 16 vCPUs (AMD EPYC).", "single points in PBEsol, RPBE, optB86b-vdW, in our DFT code, 2 runs (127 to 128 atoms): 100 to 162 s each on 8 vCPUs (AMD EPYC).", "relaxations of a reference crystal or molecule in each functional, in our DFT code, 8 runs (1 to 8 atoms): 4 to 50 s each on 8 vCPUs (AMD EPYC, Intel Xeon 6975P-C).", "a search for forms and paths with the learned potential PET-OMat-S 1.0, which only proposes structures (127 atoms): 1,137 s on 8 vCPUs (Intel Xeon).", "a stretch of the search for the lowest path, which is many r²SCAN relaxations and elastic bands, in our DFT code (127 atoms): 139 s on one H100.", "r²SCAN single points at the full cutoff, on the fine mesh with a search for lower electronic states, and on the coarse mesh, in our DFT code, 5 runs (127 to 128 atoms): 30 to 36 s each on one H100.", "single points in PBEsol, RPBE, optB86b-vdW, in our DFT code, 2 runs (127 to 128 atoms): 17 to 22 s each on one H100.", "a search for single sites' forms with the learned potential PET-OMat-S 1.0, which only proposes structures, 2 runs (127 to 128 atoms): 62 to 352 s each on 4 vCPUs (AMD EPYC, Intel Xeon).", "r²SCAN relaxations of one site, in our DFT code, 2 runs (127 to 128 atoms): 113 to 320 s each on 8 vCPUs (AMD EPYC, AMD EPYC 9755)."]}